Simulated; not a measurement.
{"property": "capture of carriers at a defect's level", "host": "wurtzite AlN", "formula": "AlN", "space_group": "P6_3mc", "defect": "Be on a site of Al next to Si on a site of Al", "symbol": "Be_Al–Si_Al", "level": "(+1/0)", "series": ["Capture at the levels of Be_Al–Si_Al in wurtzite AlN", "Capture at the (+1/0) level of Be_Al in wurtzite AlN, alone and with a neighbouring defect", "Capture at the (+1/0) level of Si_Al in wurtzite AlN, alone and with a neighbouring defect"], "method": "Every value is calculated by DFT, and not measured, in our plane-wave PAW DFT code. Each is under its method's name: the screened hybrid HSE06; DD-r²SCAN, which is r²SCAN with a share of 1/ε∞ = 0.236 of unscreened exact exchange; the middle-range hybrid HISS; or plain r²SCAN, whose gap is too narrow. The cell has 160 sites, on r²SCAN's lattice, with one mean-value k-point and smooth cutoffs centred on 480 eV (HSE06 and HISS) and 510 eV (DD-r²SCAN and r²SCAN). Each charge's start came from a search of many sites, shapes and spins in r²SCAN and HSE06, on an earlier build. HSE06 relaxed those starts. To find two states that a downhill path joins, one charge's structure is then given the other charge and relaxed. Each method relaxed both states at those spins, and followed each along the line through the minima, with closed shells kept unpolarised. Lower electronic states were searched for at both minima's structures, and not at the other points. The points take a looser SCF tolerance than the default, which moved a test's energy by under 0.2 meV. Where the carrier leaves its orbital on the defect, the difference of the two curves is extended as a straight line. Levels have Kumagai and Oba's correction (Phys. Rev. B 89, 195205), and count from that method's own band edges. The ions beyond the cell are added, as a second vibration that a point charge displaces, to the relaxation energies, Huang–Rhys factors, light, barriers and cross-sections. Cross-sections follow Alkauskas, Yan and Van de Walle (Phys. Rev. B 90, 075202), on each method's anharmonic curves. All take HSE06's electron–phonon coupling with the bands within 26 meV of the edge, uncorrected for the cell's charge, and a point charge's Sommerfeld factor at HSE06's harmonic mean mass. That analysis is by our own code. There is no spin–orbit coupling, dispersion term, vibrational entropy or narrowing of the gap by vibrations.", "lab_check": {"result": "This kind missed most of the marks that were set before it was compared with measurements. Only its levels passed. The figures are HSE06's, mostly for Si, Ge and GaN, and no gate oxide or silicon nitride was checked.", "levels": "Passed in HSE06 and DD-r²SCAN, and missed in the other two. 55 of 57 were found, and missed by 0.13 eV on average (10% of the gap), and by up to 0.67. DD-r²SCAN's missed by 0.13, HISS's by 0.18 and r²SCAN's by 0.28. Differences within a host missed by 0.14 eV, which is 90% of their mean size, though those over 0.2 eV had the right sign in 93% of pairs. The only three in oxides (Ga₂O₃ and ZnO) were all about 0.4 eV too shallow (34 to 71% of their depth). HSE06's gaps of GaN and AlN are 8% too narrow, and the other hybrids' 5 to 16% too wide. Oxides' gaps may be further off.", "relaxation_energies": "Missed. 20 were too large by 0.17 eV on average (53% of the measured mean), as an offset and not a factor, and the other hybrids' were larger still. In GaN about 0.07 eV of that comes from how the measured ones are defined. Changes within a host were good to 28%, and those over 0.1 eV had the right sign in 96% of pairs. Ten phonon energies were 37% too low, largely as they leave out the ions beyond the cell.", "light": "Missed. All 16 energies were too low, by 0.45 eV on average (17%; DD-r²SCAN's missed by 12% and HISS's by 11%) and by up to 1.3 in ZnO, though changes over 0.2 eV within a host all had the right sign. Ten widths in GaN were within 11% on average, but their order was unreliable.", "cross_sections": "Missed badly. 30 of 44 got a value. The 16 that release under three times their relaxation energy were off by a median factor of 10, and by up to 10⁵. The other 14 were off by a median factor of about 6,000, and by up to 10¹⁰ or more, nearly all too low, as were all 7 at attractive centres.", "barriers": "Missed. The cross-sections' own had a value for only 11, which missed by 0.02 eV on average, or as much as their size. Of the 16 classical barriers on the curves, 8 were under 0.1 eV, and the rest were 0.12 to 2.3 eV. So a high barrier or a small cross-section here doesn't show that the real capture is slow."}, "known_error": "A random sample, of 69 levels of 25 defects, was repeated in HSE06 in a cell about twice as large, at one k-point. In gaps over 2 eV the levels moved by 0.3% of the gap on average, the relaxation energies by 1.5% of their mean and the barriers by 5% of theirs. In narrower gaps those were 1.3%, 7% and 27%, the last mostly in a few cases. Cross-sections typically moved under twofold, but at worst by over 10⁵ (in Ge). By the later, fuller set of those repeats, about one in nine distances between the minima, and one in seven Huang–Rhys factors, moved by 10% or more. Searching 26 crossings in all coordinates changed their barriers by about 20% of their mean, and lowered 5 by over 0.1 eV. In a small cell, VASP's HSE06 repeated 172 sums of the two relaxation energies to 0.3% of their mean in the wider gaps, and to 0.5% in the narrower. In one more it ended in another electronic state, and was 55% higher. A barrier that rests on an extended curve is rough. Searching 61 defects again, with three times the random moves, found a lower state at 7 of their 183 stable charges (4%).", "definitions": "Q is the mass-weighted distance along the straight line from the higher charge's minimum (x = 0) to the lower's (x = 1). A charge's relaxation energy is its energy at the other's structure above its own minimum. Its phonon energy is from the cell's curvature along Q about that minimum, and its Huang–Rhys factor counts the phonons in its relaxation. A barrier on the curves is the least classical energy at which the two states meet, with the carrier at its band's edge. Tunnelling or a crossing off the line can make a real activation energy far lower, and a repulsive centre's field adds to it. Marcus's is (released − λ)²/4λ, for the mean relaxation energy λ, where the two are within twofold. A capture is inverted if it releases more than the final charge's relaxation energy. Light's energies are vertical ones, between the level and that band's edge. They're given where they lie in the gap and both charges keep the carrier on the defect, and don't show that it glows. A width is at half height, for a Gaussian. It takes one vibration along the line for all those in the cell, and so is narrower than they would give wherever soft and stiff ones both take part. A cross-section is for direct capture by many phonons alone, into one final structure, and is the coefficient over √(3kT/m), with the density-of-states mass. It leaves out capture through excited or hydrogen-like states, other vibrations, Auger capture and light, so a real one can be far larger. The carrier is taken to be in its band, though many oxides trap holes by themselves. A host's atom between the sites, with an empty site beside it, has sometimes just swung aside by about 1 Å, with its bonds whole. A small v is a vacancy.", "notes_with_values_in_HSE06_unless_they_name_another_method": ["Some of these results are doubtful; see the notes after them."], "band_gap_eV": {"HSE06": 5.59, "DD-r²SCAN": 6.65, "HISS": 6.62, "r²SCAN": 4.91}, "level_above_valence_band_eV": {"HSE06": 0.47, "DD-r²SCAN": 1.04, "HISS": 0.98, "r²SCAN": -0.02}, "distance_between_the_minima_u½Å": {"HSE06": 2.2, "DD-r²SCAN": 2.26, "HISS": 2.31, "r²SCAN": 2.04}, "longest_move_of_an_atom_Å": {"HSE06": 0.47, "DD-r²SCAN": 0.49, "HISS": 0.5, "r²SCAN": 0.44}, "part_of_each_relaxation_energy_from_ions_beyond_the_cell_eV": 0.2, "states": [{"charge": 1, "net_spin_μB": 1, "structure_in_HSE06": "One Be lies 0.44 Å from a 4-fold site of Al, with 3 N at 1.70 to 1.78 Å. One Si lies on a 4-fold site of Al, with 4 N at 1.77 to 1.78 Å. Those two atoms are 2.73 Å apart.", "relaxation_is_a_rough_one_from_an_extended_curve_in": "HSE06, DD-r²SCAN, HISS and r²SCAN", "relaxation_energy_eV": {"HSE06": 1.03, "DD-r²SCAN": 1.3, "HISS": 1.5, "r²SCAN": 0.8}, "phonon_energy_meV": {"HSE06": 45, "DD-r²SCAN": 48, "HISS": 49, "r²SCAN": 43}, "Huang_Rhys_factor": {"HSE06": 20.0, "DD-r²SCAN": 25.0, "HISS": 29.0, "r²SCAN": 16.0}}, {"charge": 0, "net_spin_μB": 0, "structure_in_HSE06": "One Be lies on a 4-fold site of Al, with 4 N at 1.80 to 1.98 Å. One Si lies on a 4-fold site of Al, with 4 N at 1.75 to 1.79 Å. Those two atoms are 3.09 Å apart.", "relaxation_energy_eV": {"HSE06": 1.38, "DD-r²SCAN": 1.44, "HISS": 1.49, "r²SCAN": 1.27}, "phonon_energy_meV": {"HSE06": 66, "DD-r²SCAN": 66, "HISS": 66, "r²SCAN": 66}, "Huang_Rhys_factor": {"HSE06": 20.0, "DD-r²SCAN": 21.0, "HISS": 21.0, "r²SCAN": 18.0}}], "electron_capture": {"reaction": "Be_Al–Si_Al(+1) + e⁻ → Be_Al–Si_Al(0)", "centre": "attractive", "energy_released_eV": {"HSE06": 5.12, "DD-r²SCAN": 5.61, "HISS": 5.63, "r²SCAN": 4.93}, "barrier_on_the_curves_eV": {"HSE06": "over 2.5", "DD-r²SCAN": "over 2.5", "HISS": "over 2.5", "r²SCAN": "over 2.5"}, "Marcus's_barrier_eV": {"HSE06": "over 2.5", "DD-r²SCAN": "over 2.5", "HISS": "over 2.5", "r²SCAN": "over 2.5"}, "emitted_light_eV": {"HSE06": 3.74, "DD-r²SCAN": 4.16, "HISS": 4.15, "r²SCAN": 3.66}, "its_width_at_0_K_eV": {"HSE06": 0.57, "DD-r²SCAN": 0.57, "HISS": 0.57, "r²SCAN": 0.57}, "doubts_on_the_cross_section": "In HSE06 the capture releases over three times its relaxation energy, where one vibration gives far too little, and other routes usually take over. An attractive centre often captures much faster through its hydrogen-like states.", "direct_multiphonon_cross_section_at_300_K_cm²": {"HSE06": "under 1e-24", "DD-r²SCAN": "under 1e-24", "HISS": "under 1e-24", "r²SCAN": "under 1e-24"}, "in_HSE06": {"coupling_eV_per_u½Å": 0.012, "coupling_taken_at": "Be_Al–Si_Al(+1)", "Sommerfeld_factor_at_300_K": 11.0}}, "hole_capture": {"reaction": "Be_Al–Si_Al(0) + h⁺ → Be_Al–Si_Al(+1)", "centre": "neutral", "energy_released_eV": {"HSE06": 0.47, "DD-r²SCAN": 1.04, "HISS": 0.98, "r²SCAN": -0.02}, "barrier_rests_on_an_extended_curve_in": "HSE06, DD-r²SCAN, HISS and r²SCAN", "barrier_on_the_curves_eV": {"DD-r²SCAN": 0.02, "HISS": 0.07}, "Marcus's_barrier_eV": {"HSE06": 0.11, "DD-r²SCAN": 0.02, "HISS": 0.04, "r²SCAN": 0.27}, "absorbed_light_that_frees_the_carrier_eV": {"HSE06": 1.85, "DD-r²SCAN": 2.48, "HISS": 2.47, "r²SCAN": 1.25}, "doubts_on_the_cross_section": "A value over 2.7e-14 cm² passes what s-wave scattering allows at 300 K, so it only shows that the capture is very fast.", "direct_multiphonon_cross_section_at_300_K_cm²": {"HSE06": 2e-15, "DD-r²SCAN": 7.3e-14, "HISS": 1.6e-14, "r²SCAN": 3.2e-18}, "its_range_among_the_hybrids_in_decades": 1.6, "in_HSE06": {"coupling_eV_per_u½Å": 0.095, "coupling_taken_at": "Be_Al–Si_Al(+1)", "Sommerfeld_factor_at_300_K": 1.0, "coefficient_at_300_K_cm³_per_s": 1.9e-08, "cross_section_cm²": {"150 K": 1.1e-15, "450 K": 3.8e-15}, "its_activation_energy_near_300_K_eV": 0.04}}, "agreement_between_methods": {"the_level_lies": {"in the gap's lower half": "HSE06, DD-r²SCAN and HISS", "outside the gap": "r²SCAN"}, "the_lower_barrier_on_the_curves_is": {"the hole's": "HSE06, DD-r²SCAN, HISS and r²SCAN"}, "the_electron's_capture_is": {"inverted": "HSE06, DD-r²SCAN, HISS and r²SCAN"}, "the_hole's_capture_is": {"not inverted": "HSE06, DD-r²SCAN, HISS and r²SCAN"}, "range_of_λ_among_the_hybrids_as_percent_of_its_mean": 21}, "atoms_in_HSE06": {"orbital_that_takes_the_carrier": "By Löwdin's projections at x = 0.5 and one k-point, which can make like atoms differ, it has 59% on N7 (mostly p), 5% on N1 (mostly p), 5% on N2 (mostly p) and 5% on N9 (mostly p), and 4% on the half of the atoms that is furthest from the defect.", "bonds_and_near_distances_that_change_most_Å_from_+1_to_0": ["N7–Be1 2.588 → 1.803", "N3–Be1 1.778 → 1.981", "N2–Be1 1.697 → 1.799", "N1–Be1 1.696 → 1.797", "N3–Al2 1.934 → 1.904", "Al1–N2 1.900 → 1.871"], "columns": "atom | place at x = 0, in Å from the defect's middle | move to x = 1, in Å | moments at x = 0 and 1, in μB | Bader charges likewise", "nearest_atoms": ["Be1 | 0.79 0.45 1.02 | 0.04 0.02 0.47 | 0.02 0.00 | 1.72 1.72", "Si1 | -0.79 -0.45 -1.02 | 0.01 0.01 0.04 | 0.00 0.00 | 3.12 3.12", "N1 | 0.76 2.14 0.88 | 0.01 0.03 0.02 | 0.03 0.00 | -2.48 -2.47", "N2 | 2.24 -0.41 0.88 | 0.03 -0.01 0.02 | 0.03 0.00 | -2.48 -2.47", "N3 | -0.74 -0.42 0.75 | -0.03 -0.02 0.02 | 0.01 0.00 | -2.46 -2.44", "N4 | -0.79 -2.14 -1.59 | 0.00 0.00 0.01 | 0.00 0.00 | -2.46 -2.46", "N5 | -2.25 0.39 -1.59 | 0.00 0.00 0.01 | 0.00 0.00 | -2.46 -2.46", "N6 | 0.67 0.39 -1.60 | 0.00 0.00 0.00 | 0.00 0.00 | -2.46 -2.46", "N7 | 0.77 0.44 3.61 | -0.01 0.00 -0.31 | 0.66 0.00 | -1.80 -2.48", "Al1 | 2.32 -0.47 -1.02 | -0.02 0.01 0.05 | 0.00 0.00 | 2.48 2.48", "Al2 | -2.31 0.45 1.44 | 0.00 -0.01 0.01 | 0.00 0.00 | 2.48 2.48", "Al3 | 0.77 2.30 3.97 | 0.00 -0.09 -0.06 | 0.03 0.00 | 2.49 2.48", "N8 | 2.33 -0.46 5.87 | -0.01 0.00 -0.03 | 0.04 0.00 | -2.46 -2.48", "N9 | -0.79 -0.46 5.87 | 0.01 0.00 -0.03 | 0.04 0.00 | -2.46 -2.48"]}, "curves_in_HSE06": {"columns": "x | Q in u½Å | the cell's energy in eV above its own minimum, of Be_Al–Si_Al(+1) | of Be_Al–Si_Al(0). Brackets mark a point that the curve leaves out, as one charge's electrons are changing their state there or before it, and a dash one that wasn't obtained.", "points": ["-1.40 | -3.08 | 2.606 | 5.522", "-1.03 | -2.27 | 1.401 | 4.031", "-0.69 | -1.51 | 0.607 | 2.866", "-0.36 | -0.79 | 0.161 | 1.967", "0.00 | 0.00 | 0.000 | 1.185", "0.25 | 0.55 | 0.071 | 0.744", "0.50 | 1.10 | 0.261 | 0.384", "0.75 | 1.65 | 0.508 | 0.117", "1.00 | 2.20 | (0.680) | 0.000", "1.29 | 2.83 | (0.990) | 0.284", "1.40 | 3.08 | – | 0.641", "1.55 | 3.40 | – | 1.473", "1.67 | 3.67 | – | 2.690"]}, "host_crystal": {"primitive_cell_Å": ["3.1071 0.0000 0.0000", "-1.5536 2.6908 0.0000", "0.0000 0.0000 4.9789"], "supercell_matrix": [[-4, 0, 0], [1, -2, 2], [2, 5, 0]], "nearest_image_Å": 12.4, "means_over_directions_in_r²SCAN": {"optical_permittivity": 4.24, "static_permittivity": 8.23, "mean_longitudinal_optical_phonon_meV": 113}, "masses_of_one_band_and_valley_in_HSE06": {"electron": {"density_of_states": 0.3, "harmonic_mean": 0.3}, "hole": {"density_of_states": 1.6, "harmonic_mean": 0.64}}}, "notes_on_the_results": {"notes_with_values_in_HSE06_unless_they_name_another_method": ["In r²SCAN the level lies outside the gap, so one of the two charges would give up its carrier to a band."]}, "run_times": ["HSE06 relaxation and search for lower electronic states in our DFT code, 3 runs (160 atoms): 17 to 28 s each on one H100.", "HSE06 in our DFT code: both charges' relaxations, the points of both curves, and the searches for lower electronic states (160 atoms): 102 s on one H100.", "HSE06 relaxation of the perfect supercell, and band edges in the primitive cell, in our DFT code (160 atoms): 16 s on one H200.", "HSE06 electron–phonon couplings with the band edges in our DFT code (160 atoms): 66 s on one H100.", "DD-r²SCAN in our DFT code: both charges' relaxations, the points of both curves, and the searches for lower electronic states (160 atoms): 198 s on one H100.", "DD-r²SCAN relaxation of the perfect supercell, and band edges in the primitive cell, in our DFT code (160 atoms): 17 s on one H200.", "HISS in our DFT code: both charges' relaxations, the points of both curves, and the searches for lower electronic states (160 atoms): 159 s on one H100.", "HISS relaxation of the perfect supercell, and band edges in the primitive cell, in our DFT code (160 atoms): 34 s on one H200.", "r²SCAN in our DFT code: both charges' relaxations, the points of both curves, and the searches for lower electronic states (160 atoms): 478 s on 32 vCPUs (Intel Xeon 6975P-C).", "r²SCAN relaxation of the perfect supercell, and band edges in the primitive cell, in our DFT code (160 atoms): 12 s on one H200."]}